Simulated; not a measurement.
{"formula": "AgSnO(PO4)", "space_group": "C2/c", "property": "orbital make-up of the electronic states", "method": {"name": "r²SCAN, with Löwdin's projections of the states", "program": "our DFT code", "known_error": "In our tests on 61 crystals, our DFT code and VASP agreed within 0.05 eV on a centre and 1 point on a share nine times in ten, but another choice of orbitals often changes a share by 10 to 60% of itself, and typically moves a centre by 0.1 eV, or by 0.3 for an early metal's d and 0.7 for a metal's p."}, "notes": ["Our DFT code projects the states on free atoms' orbitals, made orthogonal by Löwdin's method, and our own script averages over energy, so counts and shares are approximate.", "A shell's centre is the mean energy of the middle 80% of its filled states, over all its element's atoms, and its marks are the means around their 10% and 90% points. Its count includes its share of the bonds, so a formally empty shell has one too.", "What a shell has below the lowest energy that is counted, as in the 2s bands of N, O and F, is left out, so its count can be short.", "Energies are from the valence-band top, and states are counted down to −12 eV, or −17 for Sn 5s. A shell may have gaps between its marks, so its centre is a mean and needn't be a level. Weight in a distant band can pull a mark far out, and the centre too.", "The shares of the highest filled and the lowest empty state are means over any states that are degenerate with them. Those within 0.3 eV can differ, since a flatter band nearby can outweigh that state.", "These states are calculated without spin–orbit coupling, which would split Sn 5p.", "The remaining notes are on the crystal's structure and ground state.", "r²SCAN puts Cu's and Ag's filled d levels too high, so such a compound's gap is typically 0.8 to 1.5 eV too narrow, and can close."], "caution": "Some of these results are doubtful; see the notes after them.", "values": {"filled_shells": {"Ag 4d": {"electrons_per_atom": 9.9, "centre_eV": -1.2, "lower_mark_eV": -3.2, "upper_mark_eV": -0.3}, "Sn 5s": {"electrons_per_atom": 0.6, "centre_eV": -8.4, "lower_mark_eV": -10.3, "upper_mark_eV": -4.4}, "Sn 5p": {"electrons_per_atom": 0.9, "centre_eV": -6.18, "lower_mark_eV": -9.0, "upper_mark_eV": -3.1}, "P 3p": {"electrons_per_atom": 1.1, "centre_eV": -6.52, "lower_mark_eV": -8.0, "upper_mark_eV": -3.9}, "O 2p": {"electrons_per_atom": 5.0, "centre_eV": -4.07, "lower_mark_eV": -7.9, "upper_mark_eV": -1.6}}, "shares_within_0.3_eV_of_the_valence_band_top_percent": {"Ag 4d": 65, "O 2p": 29, "Sn 5p": 1, "the rest": 4}, "shares_within_0.3_eV_of_the_conduction_band_bottom_percent": {"Sn 5s": 33, "O 2p": 10, "Ag 4d": 1, "Sn 5p": 1, "the rest": 56}, "shares_of_the_highest_filled_state_percent": {"Ag 4d": 62, "O 2p": 33, "Sn 5s": 1, "the rest": 4}, "shares_of_the_lowest_empty_state_percent": {"Sn 5s": 32, "O 2p": 7, "Ag 4d": 1, "the rest": 59}}, "structure": {"cell": {"a": 6.944, "b": 8.795, "c": 7.253, "beta": 116.1}, "sites": [["Ag", "4e", 0, 0.3363, 0.25], ["Sn", "4a", 0, 0, 0], ["P", "4e", 0, 0.6818, 0.25], ["O", "4e", 0, 0.0827, 0.25], ["O", "8f", 0.0905, 0.2173, 0.6317], ["O", "8f", 0.1779, 0.4233, 0.9006]], "relaxed_in": "r²SCAN", "starting_structure": "a calculated one from the Alexandria database"}, "ground_state": {"method": "r²SCAN", "program": "our DFT code", "energy_above_hull_meV_per_atom": 30, "magnetic_order": "none"}, "notes_on_the_results": {"notes": ["The rest of the states lies in shells that aren't named, such as most elements' outer s, or in no orbital, as between the atoms. At the conduction-band bottom it is so large that the named shells are a poor description. Most metals' empty p shells aren't projected on, so their neighbours' counts and shares take in part of that weight."]}, "run_times": {"this_property": ["Our DFT code, r²SCAN single point with density of states (16 atoms, 100 k-points, 1,089-point k-mesh for the density of states): 24 s on 16 vCPUs (AMD EPYC)."]}}